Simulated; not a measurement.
{"material": "amorphous Hf₈₉Al₁₁ oxynitride with 7% N", "nominal_atomic_percent": {"Al": 3.82, "Hf": 30.91, "N": 4.57, "O": 60.7}, "how_its_cells_were_made": "The learned potential PET-MAD-S 1.6 cooled 6 melts of about 99 atoms (starting temperature 4400 to 4500 K) at 96 to 290 K/ps, with its pressure corrected to DFT's, to 45% of their starting temperature, and then to 300 K in a few ps. VASP, in r²SCAN+rVV10 without spin, then relaxed each glass's atoms and volume at 0 K. Springs kept the hot anions from pairing. So fast a quench leaves more disorder than a real glass has, and the composition may really crystallise or unmix.", "cell": "Number 1 of 6. One cell's values scatter about the glass's.", "atoms_in_the_cell": {"Al": 4, "Hf": 30, "N": 4, "O": 60}, "structure": {"method": "A learned potential's quench, last relaxed in r²SCAN+rVV10 by our DFT code.", "cubic_cell_side_angstrom": 10.575, "positions_angstrom": {"Al": [[5.86, 2.13, 4.2], [5.48, 7.31, 2.67], [4.01, 4.96, 10.44], [5.51, 5.12, 5.33]], "Hf": [[7.79, 0.97, 6.72], [1.62, 6.96, 1.86], [0.66, 5.19, 6.15], [6.93, 9.56, 4.18], [9.13, 2.59, 10.38], [8.94, 7.53, 1.54], [9.19, 8.11, 7.34], [8.27, 4.65, 7.59], [10.53, 9.82, 10.22], [3.28, 4.49, 2.74], [5.44, 2.94, 8.35], [10.21, 4.3, 2.57], [0.54, 1.97, 4.43], [0.17, 1.89, 7.56], [4.59, 10.55, 6.84], [0.85, 4.66, 10.01], [7.05, 10.06, 9.58], [6.74, 4.42, 2.28], [8.11, 6.54, 4.54], [2.72, 1.24, 9.37], [4.23, 8.31, 10.0], [5.33, 1.05, 1.2], [6.7, 6.48, 9.8], [3.33, 7.8, 4.83], [10.54, 9.06, 4.21], [1.85, 8.88, 7.48], [2.26, 10.02, 2.14], [8.29, 1.06, 2.27], [3.43, 2.85, 5.61], [3.37, 5.74, 7.57]], "N": [[3.16, 9.43, 6.02], [4.94, 3.78, 4.12], [2.46, 5.28, 0.7], [1.83, 8.36, 3.47]], "O": [[0.92, 0.22, 3.48], [0.09, 3.98, 4.59], [9.68, 0.76, 0.7], [4.97, 4.41, 1.25], [4.52, 6.48, 5.99], [8.26, 8.41, 5.39], [5.27, 10.01, 0.08], [10.03, 3.77, 7.03], [4.71, 6.24, 9.4], [6.37, 10.01, 6.13], [0.15, 8.99, 6.19], [1.63, 1.99, 6.14], [7.17, 5.37, 5.96], [6.68, 4.47, 9.07], [6.17, 0.87, 8.24], [7.28, 1.22, 0.24], [9.0, 1.61, 8.56], [9.72, 1.15, 5.91], [8.94, 9.99, 3.28], [7.65, 6.02, 0.93], [6.55, 10.48, 2.44], [0.27, 8.61, 1.22], [8.32, 9.81, 7.94], [7.22, 2.89, 7.07], [2.37, 2.84, 3.73], [9.65, 2.31, 3.09], [9.53, 6.29, 6.19], [10.41, 6.01, 1.06], [7.33, 1.2, 4.63], [3.51, 9.99, 8.67], [8.23, 3.45, 1.31], [3.72, 4.09, 8.94], [8.48, 8.91, 0.06], [1.25, 2.68, 9.16], [1.35, 5.32, 8.15], [3.76, 1.79, 7.55], [5.44, 7.37, 0.9], [4.87, 4.05, 6.74], [2.9, 7.54, 8.56], [8.15, 6.63, 8.38], [0.23, 3.31, 0.86], [6.13, 8.34, 9.01], [1.43, 5.32, 3.09], [4.7, 1.27, 5.2], [6.43, 2.36, 2.52], [0.06, 8.33, 8.76], [1.0, 0.15, 8.39], [7.39, 7.86, 2.9], [6.2, 5.96, 3.71], [2.89, 8.39, 0.95], [1.9, 7.02, 6.23], [1.75, 0.2, 0.3], [2.57, 4.62, 5.94], [4.41, 2.0, 10.2], [9.44, 4.35, 9.41], [3.76, 6.45, 3.04], [5.11, 8.56, 3.91], [3.78, 0.62, 2.34], [8.48, 4.98, 3.31], [9.85, 7.28, 3.42]]}}, "density": {"method": "The volume that VASP's r²SCAN+rVV10 gave after the learned potential's quench.", "known_error": "It was 4% from the measured density (root mean square) in 45 oxide glasses and dense films.", "g_per_cm3": 9.1}, "thermal_conductivity": {"method": "Calculated by the harmonic theory of Allen and Feldman, in r²SCAN+rVV10 without spin, by our plane-wave PAW DFT code. That relaxed the cell's atoms again at its volume, to 0.003 eV/Å, and found its force constants by perturbation theory, at 500 eV and Γ. They were interpolated to 4×4×4 wavevectors, with the long-ranged forces of the Born charges. A mode's diffusivity sums its couplings to the others by the heat flux, and we gave that sum's delta function a Gaussian's standard deviation of 1.2 meV, which is four spacings of the lower half of the modes. The modes have Bose–Einstein statistics, and the structure is frozen at every temperature. Anharmonicity, the long free paths of sound waves, any electrons' heat and a film's interfaces are left out.", "known_error": "It usually reads low, and it failed its check on films. For about 55 bulk oxide glasses at room temperature, it gave a median 0.8 of the measured value, and 0.65 to 1.1 for eight in ten. About a quarter of those were measured as diffusivities, which we multiplied by our own heat capacities. For 19 oxide and nitride films the median was 0.8 too, but that range was 0.5 to 1.6, and it predicted the changes between one laboratory's films no better than assuming none. In–Zn and In–Ga–Zn oxides read 0.45 to 0.75, and no oxide of Hf or Zr could be checked. Other temperatures are nearly unchecked, and the cold values can be much lower still, as Si₃N₄'s was at 100 K.", "at_300_k_w_per_m_k": 0.846, "along_x_y_and_z_at_300_k_w_per_m_k": [0.889, 0.831, 0.819], "by_temperature_w_per_m_k": {"100 K": 0.398, "150 K": 0.559, "200 K": 0.685, "250 K": 0.778, "300 K": 0.846, "400 K": 0.932, "500 K": 0.979, "600 K": 1.01}}, "dielectric_response": {"method": "Perturbation theory in r²SCAN+rVV10 by our DFT code, on a shifted 2×2×2 mesh, with the ions' part from the harmonic modes at Γ. One soft mode can dominate that part in a cell.", "known_error": "These weren't themselves checked against measurements. In 356 oxide cells both constants were a median 2% above those of a method in VASP, whose static constant erred by about 25% against measured oxides. That one was 1.6 to 1.8 times too high for five of nine films with much La or Zr, and only 0.4 to 0.6 of the four highest measured constants, those of Nb₂O₅, SrTa₂O₆, LaLuO₃ and a bismuth borate.", "electronic_dielectric_constant": 4.49, "static_dielectric_constant": 20.7, "mean_born_charges_e": {"Al": 2.9, "Hf": 5.02, "N": -3.01, "O": -2.5}}, "notes_on_the_results": {"remarks": ["1 of the 6 melts showed Bragg peaks at first, and ended amorphous only when cooled again, faster."]}, "run_times": ["r²SCAN+rVV10 relaxation, perturbation theory with a field and Allen–Feldman sums in our DFT code (98 atoms): 763 s on 16 vCPUs (AMD EPYC)."]}